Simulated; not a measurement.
{"formula": "Cu3ZnF7", "space_group": "R3m", "property": "magnetic ordering temperature, exchange couplings and magnons", "method": {"name": "r²SCAN linear response, with a classical Monte Carlo", "program": "The DFT code and UppASD 6.0.2", "known_error": "Our tests had too few crystals with such spins to give its error, but a weak ferromagnet's temperature can be over ten times too high."}, "notes": ["These values belong to the calculated collinear order, which may well not be the real one, and another order would have others.", "The spins are turned slightly, with all the electrons free to relax, and the energy is mapped on E = −Σ J e·e over pairs of unit vectors, so a positive J favours parallel spins.", "The response is on a k-mesh of 729 points, with 122 empty bands and a smearing of 0.1 eV.", "The response leaves out the U with which the crystal was relaxed.", "The Curie–Weiss temperature is much rougher than an ordering temperature, and can have the wrong sign where couplings compete.", "The remaining notes are on the crystal's structure and ground state.", "r²SCAN+U can choose the wrong magnetic order, or give one to a crystal that really has none."], "caution": "Some of these results are doubtful; see the notes after them.", "structure": {"cell": {"a": 8.625, "c": 7.128}, "sites": [["Cu", "9b", 0.124, 0.876, 0], ["Zn", "3a", 0, 0, 0.5758], ["F", "3a", 0, 0, 0.8598], ["F", "9b", 0.2105, 0.7895, 0.1972], ["F", "9b", 0.2025, 0.7975, 0.7752]], "relaxed_in": "r²SCAN+U (U = 3 eV on Cu)", "starting_structure": "a calculated one from the Alexandria database"}, "values": {"curie_temperature_K": null}, "ground_state": {"method": "r²SCAN+U", "program": "dft", "energy_above_hull_meV_per_atom": 172, "magnetic_order": "ferromagnetic", "kind_of_order_is_decided_in_this_method": false}, "notes_on_the_results": {"notes": ["This response gave KCuF₃ over four times its measured temperature, so for a fluoride with spins on Cu none of the figures below is given as a value.", "An oxide or a halide without a gap is often a false metal, whose couplings can be far from the real crystal's.", "In this calculation it is a metal. Its spins are Cu 0.66 μB, with what they induce around them.", "The chief couplings in meV, each with the first atom's number of such neighbours: Cu–Cu +11.0 (2 at 3.21 Å), +2.5 (4 at 3.61 Å), +0.35 (2 at 5.42 Å), +0.17 (4 at 5.48 Å), −0.19 (2 at 5.52 Å), +0.07 (4 at 5.52 Å), +0.5 (2 at 6.88 Å), 0.0 (4 at 6.88 Å).", "All of one atom's couplings add up to: Cu +34.0 meV. The model fades them out between 7 and 14 Å, and each sum is of the faded ones, though the chief couplings are given whole.", "In the model this order is stable against every small turn, so no spiral, canting or other order lies lower.", "In a classical Monte Carlo (UppASD) it orders at 76 K, against 132 K in mean field. Moments this small change their size as they turn, which the model leaves out, so the temperatures may be wrong by a factor of two or more. The Curie–Weiss temperature is +132 K.", "Magnons, by UppASD's linear spin-wave theory without anisotropy: their band is 155 meV wide, and the stiffness D of ħω = Dq² is 171 meV Å², the geometric mean of three principal values that run from 150 to 180. That is an exchange stiffness A of 0.90 pJ/m. The higher magnons would be broadened by the electrons' spin flips. The model holds these small moments at a fixed size, so its magnons may be far off.", "The remaining notes are on the crystal's structure and ground state.", "The lowest calculated mixture of competing phases rests on the fitted energy of Cu, with which that metal's compounds are usually off by 0.1 eV for each of its atoms, and seldom by over 0.3. Alloys and other metal-rich compounds of Cu are left out in r²SCAN+U, and one of them might lower the mixture.", "The magnetic order is undecided, since the lowest states are too close to rank with confidence.", "The ground state's Fermi level lies about 0.3 eV above a gap of about 1.5 eV, with 1 electron between them for every 11 atoms.", "The crystal comes out as a metal with its U, which suits insulators: a U favours moments, and an order of charges or orbitals that would open a gap can be missed."]}, "run_times": {"this_property": ["r²SCAN single point (11 atoms, 100 k-points, spin-polarised, light settings): 23 s on 4 vCPUs (AMD EPYC).", "r²SCAN single point with exchange couplings (11 atoms, 9×9×9 k-mesh, spin-polarised): 15 min on 16 vCPUs (AMD EPYC).", "UppASD, classical Heisenberg Monte Carlo temperature scan with the model's ground state and spin waves (3 spins and 336 couplings per cell, supercells of some thousands of spins): 19 s on 16 vCPUs (AMD EPYC).", "Together these used 4.0 vCPU-hours."]}}